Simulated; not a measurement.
{"formula": "CsBF4", "space_group": "Pnma", "property": "electric field gradients and quadrupole couplings", "method": {"name": "r²SCAN", "program": "dft", "known_error": "In our tests on 74 crystals, 83 quadrupole couplings of various elements lay typically 10% from the measured ones, and within 25% four times in five, though small ones can be far off."}, "notes": ["The gradients are for atoms at rest. Vzz is the tensor's principal value of largest size. A coupling is the size of eQVzz/h, for the isotope's tabulated quadrupole moment Q (Stone, IAEA, INDC(NDS)-0833, 2021). A site's number counts its element's sites in the structure's order.", "The remaining notes are on the crystal's structure and ground state.", "The gap of a halide in r²SCAN is typically 25 to 35% too narrow, by our tests."], "caution": "The crystal's structure or ground state is in some doubt; see the notes after the results.", "values": {"sites": {"Cs": {"Vzz_1e21_V_per_m2": -2.86, "asymmetry": 0.66, "isotope": "133Cs", "quadrupole_coupling_size_MHz": 0.237, "highest_NQR_line_MHz": 0.048}, "B": {"Vzz_1e21_V_per_m2": -0.119, "asymmetry": 0.79, "Vzz_axis": "at 26° to its shortest bond (to F)", "isotope": "11B", "quadrupole_coupling_size_MHz": 0.117, "highest_NQR_line_MHz": 0.064}, "F1": {"Vzz_1e21_V_per_m2": 14.5, "asymmetry": 0.0}, "F2": {"Vzz_1e21_V_per_m2": 14.3, "asymmetry": 0.01}, "F3": {"Vzz_1e21_V_per_m2": 14.0, "asymmetry": 0.02}}}, "structure": {"cell": {"a": 9.73, "b": 5.702, "c": 7.653}, "sites": [["Cs", "4c", 0.1967, 0.25, 0.1559], ["B", "4c", 0.0406, 0.25, 0.7047], ["F", "4c", 0.1237, 0.25, 0.556], ["F", "4c", 0.4013, 0.25, 0.8405], ["F", "8d", 0.0693, 0.0494, 0.806]], "relaxed_in": "r²SCAN", "starting_structure": "a measured one from the Crystallography Open Database"}, "ground_state": {"method": "r²SCAN", "program": "dft", "energy_above_hull_meV_per_atom": 0, "magnetic_order": "none"}, "notes_on_the_results": {"notes": ["By Löwdin's projections, B's p orbital along the axis of Vzz holds 0.52 electrons, and the two across it 0.52 each on average. These counts move charge from anions to cations, so they compare only between sites with like neighbours, and to about 0.03 electron. In our tests an imbalance of under 0.2 electron followed the gradient poorly.", "The remaining notes are on the crystal's structure and ground state.", "Learned potentials relaxed some other structures of this formula and put them higher, and DFT didn't calculate them, so one may still be lower."]}, "run_times": {"this_property": ["r²SCAN single point with electric field gradients (24 atoms, 90 k-points): 17 s on 4 vCPUs (AMD EPYC).", "r²SCAN single point (24 atoms, 90 k-points): 29 s on 4 vCPUs (AMD EPYC).", "Together these used 3.1 vCPU-minutes."]}}